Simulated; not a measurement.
{"property": "binding energies and charge levels of a defect pair", "host": "4H-SiC", "formula": "SiC", "space_group": "P6_3mc", "defect": "Sc on a site of Si next to an interstitial O", "symbol": "Sc_Si–O_i", "method": "The defects' values and the gaps are calculated by DFT, and not measured. The main ones are the hybrid HSE06's, with r²SCAN's beside them where those were obtained. The program is the DFT code, a plane-wave PAW code, at 420 eV, with one mean-value k-point in each supercell. In every functional the cell is held at r²SCAN's lattice, and the host's sites and the distances between them are r²SCAN's. At each charge r²SCAN relaxed many starts in the small cell (sites, bonds made or broken, spins and random moves), and the best of those in the main cell. HSE06 then relaxed the best few at the charges that might be stable, with further starts where a carrier might settle on one atom. In the main cell the lowest states' energies add r²SCAN's change from that k-point to a 2×2×2 mesh. Charged cells have Kumagai and Oba's correction (Phys. Rev. B 89, 195205), by our own code, with the static permittivity. Band edges are the perfect crystal's in the same functional, a hybrid's from a coarse mesh plus r²SCAN's change to a fine one, and they aren't shifted to the measured gap. As a check of the size, r²SCAN's lowest structures were relaxed again in the large cell. There is no spin–orbit coupling, dispersion term or vibrational energy. Each run's spin is collinear and fixed. Open shells with no net spin were tried only on dangling bonds in a covalent crystal, or where some moments had turned over by themselves. Holes on separate anions were mostly tried only with parallel spins, so their net spin is undecided.", "known_error": "Against 60 measured levels of pairs, most of them in Si and none a deep one in an oxide, this method's HSE06 missed by 0.09 eV on average and by at most 0.42, so close levels or spins may be in the wrong order, and 14 of the 60 came out metastable or at or beyond a band's edge. Against 18 measured binding energies HSE06 missed by 0.21 eV on average and by at most 0.74, nearly always binding too strongly. Other functionals' values weren't checked against measurements. Levels in wide-gap oxides and nitrides are probably less sure, since they move with the share of exact exchange. The large cell moved about 95% of r²SCAN's levels and bindings by 0.09 eV or less, though it tends to move a layered host's further. Searching 61 defects again, with three times the random moves, found a lower state in HSE06 for 5 of them, by 0.2 to 0.5 eV, and at 7 of 183 stable charges.", "definitions": "The two parts are nearest neighbours of their kinds of site, and an interstitial lies beside its partner or on an atom beside it. A binding energy is the separate parts' energy less the pair's, so it's positive where they attract. At a fixed charge the parts share it in the cheapest way that their counted states allow, which may leave a hole (h⁺) or an electron (e⁻) to the crystal. At a given Fermi level each has its own stable charge, and electrons come and go at that level. A neutral defect is the lowest of its neutral state and its charged ones with their carriers given to the crystal, at the band's edge or self-trapped. Each charge has the lowest sites, shape and spin that were found for it, so a level may join states on unlike sites. Levels are thermodynamic. Stable charges, structures and unlabelled values are HSE06's. A level at or just beyond an edge is of a localised state, and may lie inside the real gap, above all where HSE06's is too narrow. Another functional's values are for the same charges, from its own valence band, and may lie outside its own gap. They're left out where no such state was obtained in it, or its lowest isn't counted. A state isn't counted if a carrier has over 30% of its weight spread on the far half of the atoms, so shallow, hydrogen-like levels are missing, and such a donor or acceptor shows as charged across the gap. Nor is one in which the host breaks down at an extreme charge, by joining its anions with more holes than the parts bring or by further atoms leaving their sites, though most that have a milder charge's shape do count, as do most pairs with v_O at +2. Such states weren't searched in full. A state's energy is its cell's less the perfect cell's, with its electrons exchanged at the valence band's top and no reservoir for its atoms. Its nearest atoms are in Å from its middle. An atom's moment is the spin in its share of the cell, which can be a neighbour's dangling bond's. A small v is a vacancy.", "notes_with_values_in_HSE06_unless_they_name_another_method": ["Some of these results are doubtful; see the notes after them."], "band_gap_eV": {"HSE06": 3.14, "r2SCAN": 2.6}, "binding_energies": {"at_fixed_charge": [{"reaction": "Sc_Si(0) + O_i(+1) → Sc_Si–O_i(+1)", "binding_eV": {"HSE06": 1.45, "r2SCAN": 1.46, "r2SCAN_in_the_large_cell": 1.47}}, {"reaction": "Sc_Si(0) + O_i(0) → Sc_Si–O_i(0)", "binding_eV": {"HSE06": 1.57, "r2SCAN": 1.49, "r2SCAN_in_the_large_cell": 1.55}}, {"reaction": "Sc_Si(-1) + O_i(0) → Sc_Si–O_i(-1)", "binding_eV": {"HSE06": 0.88, "r2SCAN": 0.9, "r2SCAN_in_the_large_cell": 0.93}}, {"reaction": "Sc_Si(-1) + O_i(-2) → Sc_Si–O_i(-3)", "binding_eV": {"HSE06": 0.1, "r2SCAN": 0.12, "r2SCAN_in_the_large_cell": 0.17}}], "by_fermi_level_in_HSE06": [{"fermi_level": "the valence band's top", "reaction": "Sc_Si(0) + O_i(+1) → Sc_Si–O_i(+1)", "binding_eV": {"HSE06": 1.45}}, {"fermi_level": "mid-gap", "reaction": "Sc_Si(-1) + O_i(0) → Sc_Si–O_i(-1)", "binding_eV": {"HSE06": 0.88}}, {"fermi_level": "the conduction band's bottom", "reaction": "Sc_Si(-1) + O_i(-2) → Sc_Si–O_i(-3)", "binding_eV": {"HSE06": 0.1}}], "between_neutral_defects_in_HSE06": {"binding_eV": {"HSE06": 1.57}, "with_their_carriers_in_the_crystal": []}}, "stable_charges_in_HSE06": [1, 0, -1, -3], "charge_transition_levels": [{"transition": "(+1/0)", "above_valence_band_eV": {"HSE06": 0.26, "r2SCAN": 0.04, "r2SCAN_in_the_large_cell": 0.02}, "below_conduction_band_in_HSE06_eV": 2.88}, {"transition": "(0/-1)", "above_valence_band_eV": {"HSE06": 1.15, "r2SCAN": 0.82, "r2SCAN_in_the_large_cell": 0.82}, "below_conduction_band_in_HSE06_eV": 1.99}, {"transition": "(-1/-3)", "above_valence_band_eV": {"HSE06": 2.88, "r2SCAN": 2.4, "r2SCAN_in_the_large_cell": 2.39}, "below_conduction_band_in_HSE06_eV": 0.26}], "levels_of_metastable_charges_between": [{"transition": "(-2/-3)", "above_valence_band_eV": {"HSE06": 2.08, "r2SCAN": 1.62}, "below_conduction_band_in_HSE06_eV": 1.06}], "levels_at_or_just_beyond_an_edge_in_HSE06": [{"transition": "(+2/+1)", "above_valence_band_eV": {"HSE06": -0.1, "r2SCAN": -0.38, "r2SCAN_in_the_large_cell": -0.31}, "below_conduction_band_in_HSE06_eV": 3.24}], "parts_alone": {"Sc_Si": {"stable_charges_in_HSE06": [0, -1], "charge_transition_levels": [{"transition": "(0/-1)", "above_valence_band_eV": {"HSE06": 0.47, "r2SCAN": 0.23, "r2SCAN_in_the_large_cell": 0.2}, "below_conduction_band_in_HSE06_eV": 2.67}], "levels_at_or_just_beyond_an_edge_in_HSE06": [{"transition": "(+1/0)", "above_valence_band_eV": {"HSE06": -0.04, "r2SCAN": -0.22}, "below_conduction_band_in_HSE06_eV": 3.18}]}, "O_i": {"stable_charges_in_HSE06": [1, 0, -2], "charge_transition_levels": [{"transition": "(+1/0)", "above_valence_band_eV": {"HSE06": 0.37, "r2SCAN": 0.06, "r2SCAN_in_the_large_cell": 0.1}, "below_conduction_band_in_HSE06_eV": 2.77}, {"transition": "(0/-2)", "above_valence_band_eV": {"HSE06": 2.49, "r2SCAN": 2.01, "r2SCAN_in_the_large_cell": 2.01}, "below_conduction_band_in_HSE06_eV": 0.65}], "levels_of_metastable_charges_between": [{"transition": "(-1/-2)", "above_valence_band_eV": {"HSE06": 1.64, "r2SCAN": 1.19}, "below_conduction_band_in_HSE06_eV": 1.5}]}}, "states": [{"method": "HSE06, with r²SCAN's change to the finer mesh in its energy", "charge": 3, "stable_for_fermi_levels_eV": null, "net_spin_μB": 0, "structure": "One Sc lies 0.64 Å from a 4-fold site of Si, with 5 C at 2.07 to 2.72 Å and 1 O at 2.08 Å. One O lies 0.84 Å from a 4-fold site of C, with 1 C at 1.31 Å, 1 Si at 1.77 Å and 1 Sc at 2.08 Å. Those two atoms are 2.08 Å apart. Of the host's other atoms, these have drawn apart: Si–C from 1.89 to 2.61 Å.", "energy_eV": {"HSE06": -2061.043}, "of_which_Kumagai_Oba_correction_eV": 1.72}, {"method": "HSE06, with r²SCAN's change to the finer mesh in its energy", "charge": 2, "stable_for_fermi_levels_eV": null, "net_spin_μB": 1, "structure": "One Sc lies 0.60 Å from a 4-fold site of Si, with 5 C at 2.05 to 2.72 Å and 1 O at 2.11 Å. One O lies 0.82 Å from a 4-fold site of C, with 1 C at 1.31 Å, 1 Si at 1.76 Å and 1 Sc at 2.11 Å. Those two atoms are 2.11 Å apart. Of the host's other atoms, these have drawn apart: Si–C from 1.89 to 2.60 Å. Its largest moments, in μB, are 0.51 on C.", "energy_eV": {"HSE06": -2061.861}, "of_which_Kumagai_Oba_correction_eV": 0.874}, {"method": "HSE06, with r²SCAN's change to the finer mesh in its energy", "charge": 1, "stable_for_fermi_levels_eV": [0.0, 0.26], "net_spin_μB": 2, "structure": "One Sc lies 0.40 Å from a 4-fold site of Si, with 1 O at 2.03 Å and 5 C at 2.08 to 2.64 Å. One O lies 0.90 Å from a 4-fold site of C, with 1 C at 1.36 Å, 1 Si at 1.68 Å and 1 Sc at 2.03 Å. Those two atoms are 2.03 Å apart. Of the host's other atoms, these have drawn apart: Si–C from 1.89 to 2.63 Å. Its largest moments, in μB, are 0.61 on C, 0.51 on C and 0.15 on Sc.", "energy_eV": {"HSE06": -2061.959}, "of_which_Kumagai_Oba_correction_eV": 0.278, "nearest_atoms": ["Sc -0.31 -0.20 -0.95", "O 0.31 0.20 0.95", "C -0.74 -0.49 1.47", "Si 1.49 0.79 1.98", "C 1.42 -1.30 -1.26", "C -2.09 -1.28 -1.22", "C -0.35 1.91 -1.29", "C 1.27 2.51 1.34", "C 2.85 -0.26 1.33", "C -0.35 -0.26 -3.58"], "next_state_found": {"method": "HSE06, with r²SCAN's change to the finer mesh in its energy", "higher_by_eV": {"HSE06": 0.0}, "net_spin_μB": 0, "structure": "One Sc lies 0.41 Å from a 4-fold site of Si, with 1 O at 2.03 Å and 5 C at 2.07 to 2.63 Å. One O lies 0.90 Å from a 4-fold site of C, with 1 C at 1.36 Å, 1 Si at 1.68 Å and 1 Sc at 2.03 Å. Those two atoms are 2.03 Å apart. Of the host's other atoms, these have drawn apart: Si–C from 1.89 to 2.62 Å. Its largest moments, in μB, are 0.61 on C and -0.51 on C. With opposed moments it may be a broken-symmetry stand-in, in which case the true spin state and the gaps to other spins may differ."}}, {"method": "HSE06, with r²SCAN's change to the finer mesh in its energy", "charge": 0, "stable_for_fermi_levels_eV": [0.26, 1.15], "net_spin_μB": 1, "structure": "One Sc lies on a 4-fold site of Si, with 1 O at 2.02 Å and 5 C at 2.08 to 2.77 Å. One O lies 0.85 Å from a 4-fold site of C, with 1 C at 1.35 Å, 1 Si at 1.66 Å and 1 Sc at 2.02 Å. Those two atoms are 2.02 Å apart. Of the host's other atoms, these have drawn apart: Si–C from 1.89 to 2.65 Å. Its largest moments, in μB, are 0.61 on C.", "energy_eV": {"HSE06": -2061.701}, "of_which_Kumagai_Oba_correction_eV": 0, "nearest_atoms": ["Sc -0.33 -0.19 -0.94", "O 0.33 0.19 0.94", "C -0.76 -0.44 1.43", "Si 1.50 0.87 1.89", "C 1.43 -1.21 -1.37", "C -0.34 1.85 -1.37", "C -2.13 -1.23 -1.33", "C 2.86 -0.19 1.23", "C 1.27 2.57 1.23"], "next_state_found": {"method": "HSE06, with r²SCAN's change to the finer mesh in its energy", "higher_by_eV": {"HSE06": 0.06}, "net_spin_μB": 1, "structure": "One O lies 0.81 Å from a 4-fold site of C, with 1 C at 1.35 Å, 1 Si at 1.64 Å and 1 Sc at 1.97 Å. One Sc lies on a 4-fold site of Si, with 1 O at 1.97 Å and 4 C at 2.09 to 2.34 Å. Those two atoms are 1.97 Å apart. Of the host's other atoms, these have drawn apart: Si–C from 1.88 to 2.66 Å. Its largest moments, in μB, are 0.62 on C."}}, {"method": "HSE06, with r²SCAN's change to the finer mesh in its energy", "charge": -1, "stable_for_fermi_levels_eV": [1.15, 2.88], "net_spin_μB": 0, "structure": "One Sc lies on a 4-fold site of Si, with 1 O at 1.99 Å and 5 C at 2.12 to 2.91 Å. One O lies 0.91 Å from a 4-fold site of C, with 1 C at 1.40 Å, 1 Si at 1.61 Å and 1 Sc at 1.99 Å. Those two atoms are 1.99 Å apart. Of the host's other atoms, these have drawn apart: Si–C from 1.89 to 2.73 Å.", "energy_eV": {"HSE06": -2060.55}, "of_which_Kumagai_Oba_correction_eV": 0.05, "nearest_atoms": ["Sc -0.39 -0.22 -0.89", "O 0.39 0.22 0.89", "C -0.79 -0.46 1.21", "Si 1.50 0.87 1.85", "C 1.41 -1.22 -1.43", "C -0.35 1.83 -1.43", "C -2.17 -1.25 -1.44", "C 2.87 -0.19 1.18", "C 1.27 2.58 1.18"], "next_state_found": {"method": "HSE06, with r²SCAN's change to the finer mesh in its energy", "higher_by_eV": {"HSE06": 0.04}, "net_spin_μB": 0, "structure": "One O lies 0.89 Å from a 4-fold site of C, with 1 C at 1.39 Å, 1 Si at 1.60 Å and 1 Sc at 1.97 Å. One Sc lies on a 4-fold site of Si, with 1 O at 1.97 Å and 4 C at 2.12 Å. Those two atoms are 1.97 Å apart. Of the host's other atoms, these have drawn apart: Si–C from 1.89 to 2.75 Å."}}, {"method": "HSE06, with r²SCAN's change to the finer mesh in its energy", "charge": -2, "stable_for_fermi_levels_eV": null, "net_spin_μB": 1, "structure": "One O lies 0.91 Å from a 4-fold site of C, with 1 C at 1.39 Å, 1 Si at 1.64 Å and 1 Sc at 1.97 Å. One Sc lies on a 4-fold site of Si, with 1 O at 1.97 Å and 4 C at 2.12 to 2.14 Å. Those two atoms are 1.97 Å apart. Of the host's other atoms, these have drawn apart: Si–C from 1.89 to 2.79 Å. Its largest moments, in μB, are 0.18 on Si.", "energy_eV": {"HSE06": -2056.865}, "of_which_Kumagai_Oba_correction_eV": 0.373}, {"method": "HSE06, with r²SCAN's change to the finer mesh in its energy", "charge": -3, "stable_for_fermi_levels_eV": [2.88, 3.14], "net_spin_μB": 0, "structure": "One O lies between the sites, with 3 Si at 1.76 to 1.78 Å, 1 Sc at 1.96 Å and 2 C at 2.29 Å. One Sc lies on a 4-fold site of Si, with 1 O at 1.96 Å and 4 C at 2.15 to 2.22 Å. Those two atoms are 1.96 Å apart.", "energy_eV": {"HSE06": -2054.783}, "of_which_Kumagai_Oba_correction_eV": 1.102, "nearest_atoms": ["O 0.00 0.91 0.38", "Sc 0.00 -0.91 -0.38", "Si 0.00 0.85 2.13", "Si 1.46 1.71 -0.25", "Si -1.46 1.70 -0.25", "C 0.00 -2.96 -1.00", "C -1.82 0.05 -1.06", "C 1.82 0.06 -1.06", "C 0.00 -1.02 1.84", "C -1.65 1.80 1.69", "C 1.65 1.80 1.70", "C 0.00 2.74 -1.01"]}], "search": {"charges_tried": [-5, -4, -3, -2, -1, 0, 1, 2, 3], "r2SCAN_relaxations_in_the_small_cell": 581, "r2SCAN_relaxations_in_the_main_cell": 51, "HSE06_relaxations": 23}, "host_crystal": {"lattice": "relaxed in r²SCAN", "primitive_cell_Å": ["3.0775 0.0000 0.0000", "-1.5388 2.6652 0.0000", "0.0000 0.0000 10.0765"], "atoms_Å": ["Si 0.0000 0.0000 10.0762", "Si 0.0000 0.0000 5.0380", "Si 0.0000 1.7768 2.5194", "Si 1.5388 0.8884 7.5577", "C 0.0000 0.0000 1.8885", "C 0.0000 0.0000 6.9268", "C 0.0000 1.7768 4.4143", "C 1.5388 0.8884 9.4526"], "static_permittivity_in_r2SCAN_xx_yy_zz": [9.7, 9.7, 10.4], "supercells": {"small": {"atoms": 96, "nearest_image_Å": 10.7}, "main": {"atoms": 160, "nearest_image_Å": 12.3, "matrix": [[0, 4, 0], [2, -1, -1], [-5, -2, 0]], "k_point": [0.188, 0.145, 0.25]}, "large": {"atoms": 320, "nearest_image_Å": 15.9}}}, "notes_on_the_results": {"notes_with_values_in_HSE06_unless_they_name_another_method": ["Sc_Si–O_i(+1) has another spin within 0.1 eV, so its spin is undecided.", "Sc_Si(+1) has another spin within 0.1 eV, so its spin is undecided."]}, "run_times": ["search of many r²SCAN relaxations, four at a time, in the small cell, 14 runs (96 to 97 atoms): 622 to 1,508 s each on 16 vCPUs (AMD EPYC).", "r²SCAN relaxation, in the main cell, 52 runs: 28 to 163 s each on 8 vCPUs (AMD EPYC, Intel Xeon).", "HSE06 band edges, in the primitive cell (8 atoms): 8 s on 32 vCPUs (AMD EPYC).", "r²SCAN band edges, in the primitive cell, 2 runs (8 atoms): 6 to 10 s each on 32 vCPUs (AMD EPYC).", "HSE06 relaxation, in the main cell, 24 runs: 5 to 15 s each on one H100.", "r²SCAN single point, in the main cell on 2×2×2 k-points, 31 runs: 34 to 129 s each on 16 vCPUs (AMD EPYC, Intel Xeon).", "r²SCAN single point, in the main cell, 14 runs: 20 to 52 s each on 8 vCPUs (AMD EPYC, Intel Xeon).", "r²SCAN relaxation, in the large cell: 31 s on 32 vCPUs (AMD EPYC).", "r²SCAN relaxation, in the large cell, 5 runs: 5 to 13 s each on one H100."]}